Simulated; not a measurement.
{"formula": "Sr2Sc2Sn2O", "space_group": "I4/mmm", "property": "relaxed structure and formation energy", "method": {"name": "r²SCAN", "program": "dft", "known_error": "On alloys and other crystals with few anions or none in our tests, it missed measured formation enthalpies by 0.05 eV per atom and volumes by 1.5% on average. Its competing phases and elements may have used one too. Put on one zero, their energies agreed within 0.13 meV per atom in nine of ten, but about one magnetic run in fifty ended in another state."}, "notes": ["A learned potential took the relaxation's first steps, and DFT finished it. No distortion of lower symmetry was looked for, except any that an order of spins or orbitals brings, so the crystal may be unstable against one.", "The values with spin–orbit coupling rest on a further run, with no atom moved. All the others leave it out.", "The hull is built from a list of measured and predicted phases of these elements, in the same method. Most of those were relaxed by a learned potential and then loosely by DFT, which in a few left the potential's cell as it was.", "In our tests the cohesive energies of 22 transition metals missed by 0.4 eV per atom on average, and a compound carries its elements' errors in proportion.", "The states at the Fermi level are averaged over about 0.1 eV.", "Our list of phases has no other structure of this formula, so none was compared."], "caution": "Some of these results are doubtful; see the notes after them.", "structure": {"cell": {"a": 4.55, "c": 17.081}, "sites": [["Sr", "4e", 0, 0, 0.1682], ["Sc", "4c", 0, 0.5, 0], ["Sn", "4e", 0, 0, 0.3793], ["O", "2a", 0, 0, 0]], "relaxed_in": "r²SCAN", "before_relaxation": {"source": "a calculated one from the Alexandria database", "space_group": "I4/mmm", "cell": {"a": 4.565, "c": 17.168}, "sites": [["Sr", "4e", 0, 0, 0.1682], ["Sc", "4c", 0, 0.5, 0], ["Sn", "4e", 0, 0, 0.379], ["O", "2a", 0, 0, 0]]}}, "values": {"formation_energy_eV_per_atom": -1.535, "energy_above_hull_meV_per_atom": 0, "cohesive_energy_eV_per_atom": 4.54, "band_gap_eV": 0.0, "states_at_fermi_level_per_eV_per_atom": 0.05, "unenhanced_sommerfeld_coefficient_mJ_per_K2_per_mol_of_atoms": 0.12, "density_g_per_cm3": 4.87, "volume_Å3_per_atom": 25.26, "magnetic_order": "none", "formation_energy_with_spin_orbit_eV_per_atom": -1.536, "band_gap_with_spin_orbit_eV": 0.0, "states_at_fermi_level_with_spin_orbit_per_eV_per_atom": 0.05, "dimensions_of_bonding": 3, "is_polar": false, "nearest_neighbours_Å": {"Sc–O": 2.28, "Sr–O": 2.87, "Sc–Sn": 3.07}, "neighbours": {"Sr": "1 O at 2.87 Å and 5 Sn (4 at 3.32 and 1 at 3.61 Å)", "Sc": "2 O at 2.28 Å (180° apart), 4 Sn at 3.07 Å and 4 Sc at 3.22 Å", "Sn": "4 Sc at 3.07 Å and 5 Sr (4 at 3.32 and 1 at 3.61 Å)", "O": "4 Sc at 2.28 Å and 2 Sr at 2.87 Å [OSc₄Sr₂ octahedron]"}, "shortest_distances_of_other_pairs_Å": {"Sr–Sc": 3.66}, "lowest_mixture_of_other_formulas": [{"formula": "Sr2Sn", "space_group": "Pnma", "share_of_atoms": 0.343, "formation_energy_eV_per_atom": -0.753, "structure_is_from": "the Materials Project"}, {"formula": "Sc5Sn3", "space_group": "P6_3/mcm", "share_of_atoms": 0.305, "formation_energy_eV_per_atom": -0.753, "structure_is_from": "the Materials Project"}, {"formula": "Sc2O3", "space_group": "Ia-3", "share_of_atoms": 0.238, "formation_energy_eV_per_atom": -3.857, "structure_is_from": "the Materials Project"}, {"formula": "SrSn", "space_group": "Cmcm", "share_of_atoms": 0.114, "formation_energy_eV_per_atom": -0.795, "structure_is_from": "the Materials Project"}], "energy_above_that_mixture_meV_per_atom": -38}, "notes_on_the_results": {"notes": ["The formation energy is relative to fcc Sr (ferromagnetic in r²SCAN, unlike the real metal; the moments lower it by about 8 meV per atom), hcp Sc (ferromagnetic in r²SCAN, unlike the real metal; the moments lower it by about 40 meV per atom), grey Sn and O₂ molecules.", "The relaxed crystal is itself among the listed phases, one from Alexandria.", "No moments survive from a start with parallel spins.", "It has no gap, as the valence and conduction bands overlap, by at least 0.28 eV.", "With spin–orbit coupling it has no gap, as the valence and conduction bands overlap by at least 0.20 eV. Without it there is none, as they overlap by at least 0.28 eV. The two overlaps come from different k-points, so a change in them needn't all be the coupling's.", "Its bands, in r²SCAN, touch or overlap only slightly, and that functional can close a real gap."]}, "run_times": {"relaxation_and_ground_state": ["The learned potential PET-MAD, first guess at the structure, which DFT may not use (7 atoms): 10 s on 4 vCPUs (Intel Xeon).", "r²SCAN single point, 4 runs (7 atoms): from 7 s (243 k-points, light settings) to 15 s (243 k-points, spin-polarised, light settings) on 4 vCPUs (AMD EPYC), summing to 49 s.", "r²SCAN relaxation (7 atoms, 243 k-points, 6 steps): 19 s on 4 vCPUs (AMD EPYC).", "r²SCAN single point with band energies, 3 runs (7 atoms, 243 k-points): from 12 s (bands at 6 k-points) to 19 s (bands at 127 k-points) on 4 vCPUs (AMD EPYC), summing to 45 s.", "r²SCAN single point with band energies (7 atoms, 243 k-points, bands at 389 k-points): 14 s on 16 vCPUs (AMD EPYC).", "r²SCAN single point with density of states (7 atoms, 147 k-points, 1,176-point k-mesh for the density of states): 19 s on 4 vCPUs (AMD EPYC).", "r²SCAN+SOC single point with density of states (7 atoms, 147 k-points, 1,176-point k-mesh for the density of states): 17 s on 16 vCPUs (AMD EPYC).", "r²SCAN+SOC single point with band energies (7 atoms, 147 k-points, bands at 11 k-points): 11 s on 16 vCPUs (AMD EPYC).", "Together these used 21 vCPU-minutes."]}}